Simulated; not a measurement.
{"formula": "Sc5BiSb4", "space_group": "Immm", "property": "Bader charges", "method": {"name": "r²SCAN+rVV10, with Bader's analysis of the density", "program": "our DFT code", "known_error": "In our tests on over 100 crystals, our DFT code's and VASP's mean charges of an element differed by 0.01 e in the median, and by about 0.3 e at most, in perchlorates, where our DFT code's match a calculation with all the electrons."}, "notes": ["A Bader charge is not an oxidation state: in a salt it's usually smaller, and in an alloy it also counts how the atoms share the space.", "Our own script averages the atoms' charges, and gives any maximum of the density on a bond between two like atoms of a non-metal or metalloid to those atoms.", "Electrons between the atoms, as in an electride, count as an atom's unless the density has a maximum there.", "The values leave out spin–orbit coupling."], "structure": {"cell": {"a": 4.162, "b": 5.887, "c": 20.79}, "sites": [["Sc", "2a", 0, 0, 0], ["Sc", "4i", 0, 0, 0.1994], ["Sc", "4i", 0, 0, 0.3973], ["Bi", "2d", 0.5, 0, 0.5], ["Sb", "4j", 0.5, 0, 0.0999], ["Sb", "4j", 0.5, 0, 0.2989]], "relaxed_in": "r²SCAN+rVV10", "starting_structure": "a calculated one from the Alexandria database"}, "values": {"mean_charges_e": {"Sc": 1.57, "Bi": -1.48, "Sb": -1.6}, "mean_basin_volumes_Å3": {"Sc": 12.3, "Bi": 39.3, "Sb": 38.5}}, "ground_state": {"method": "r²SCAN+rVV10", "program": "our DFT code", "energy_above_hull_meV_per_atom": 4, "magnetic_order": "none"}, "run_times": {"this_property": ["Our DFT code, r²SCAN+rVV10 single point with Bader charges (10 atoms, 336 k-points): 15 s on 16 vCPUs (AMD EPYC)."]}}